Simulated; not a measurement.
{"formula": "SrRuAgP", "space_group": "P4/nmm", "property": "plasma frequency and Fermi velocity", "method": {"name": "r²SCAN", "program": "The DFT code and BoltzTraP2 26.3.1", "known_error": "In our tests on 28 metals, its plasma frequencies missed the measured ones by 13% in the median and were mostly too high, most of all in the magnets Fe and FeSn, at 1.7 and 2.6 times the measured."}, "notes": ["BoltzTraP2 interpolated the bands from 126 irreducible k-points. The sums over the Fermi surface are at 300 K, without spin–orbit coupling. The plasma frequency is Drude's, unscreened. All electrons are taken to have one mean free path λ, which isn't calculated. Correlations that make electrons heavier are left out."], "values": {"plasma_frequency_eV": 3.69, "rms_fermi_velocity_1e5_m_per_s": 4.76, "resistivity_times_mean_free_path_1e-16_ohm_m2": 20.1, "lowest_plasma_frequency_eV": 2.38, "highest_plasma_frequency_eV": 4.2, "resistivity_times_mean_free_path_along_best_axis_1e-16_ohm_m2": 17.1, "resistivity_times_mean_free_path_along_worst_axis_1e-16_ohm_m2": 31.0}, "structure": {"origin_choice": 2, "cell": {"a": 3.999, "c": 10.903}, "sites": [["Sr", "2c", 0.25, 0.25, 0.2499], ["Ru", "2a", 0.75, 0.25, 0], ["Ag", "2b", 0.75, 0.25, 0.5], ["P", "2c", 0.25, 0.25, 0.8923]], "relaxed_in": "r²SCAN", "starting_structure": "a calculated one from the Alexandria database"}, "ground_state": {"method": "r²SCAN", "program": "dft", "energy_above_hull_meV_per_atom": 51, "magnetic_order": "none"}, "notes_on_the_results": {"notes": ["The plasma frequency is 4.20 eV in the ab plane and 2.38 along c, with a root mean square of 3.69. On their own k-mesh, these sums have 0.50 states per eV and atom at the Fermi level.", "The resistivity times λ is 17.1 × 10⁻¹⁶ Ω m² in the ab plane and 31.0 along c, with a harmonic mean of 20.1."]}, "run_times": {"this_property": ["r²SCAN single point with band energies, 2 runs (8 atoms, 256 k-points): 11 s (bands at 50 k-points) and 14 s (bands at 126 k-points) on 4 vCPUs (AMD EPYC).", "r²SCAN single point with band energies (8 atoms, 256 k-points, bands at 320 k-points): 12 s on 16 vCPUs (AMD EPYC).", "BoltzTraP2, band interpolation and Boltzmann transport, 2 runs (8 atoms, 6 bands): 7 s (50 irreducible k-points) and 7 s (126 irreducible k-points) on 4 vCPUs.", "Together these used 5.8 vCPU-minutes."]}}